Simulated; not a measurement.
{"formula": "Sn3SeS3", "space_group": "P2_1/m", "property": "electronic permittivity and Born charges", "method": {"name": "HSE06 perturbation theory, with the ions held, on the structure from r²SCAN+rVV10", "program": "dft", "known_error": "In our tests of HSE06 on 19 crystals without moments, the electronic permittivity was typically 2% from the measured one, and at worst 35% too low."}, "notes": ["HSE06, or a U, can also open a gap in a crystal that is really a metal, and an insulator's response then doesn't apply to it.", "The structure's stability wasn't tested in HSE06.", "The remaining notes are on the crystal's structure and ground state.", "The ground state's two gaps alone don't show whether spin–orbit coupling has inverted the bands."], "caution": "Some of these results are doubtful; see the notes after them.", "values": {"electronic_permittivity": null, "refractive_index": null, "principal_refractive_indices": null, "birefringence": null, "reflectance_below_the_gap": null, "electronic_polarisability_Å3_per_formula_unit": null, "electronic_permittivity_tensor": null, "born_charges_e": null}, "structure": {"cell": {"a": 9.142, "b": 3.786, "c": 10.773, "beta": 101.72}, "sites": [["Sn", "2e", 0.0626, 0.25, 0.139], ["Sn", "2e", 0.6537, 0.25, 0.6153], ["Sn", "2e", 0.6344, 0.25, 0.1332], ["Se", "2e", 0.7164, 0.25, 0.8657], ["S", "2e", 0.1806, 0.25, 0.7977], ["S", "2e", 0.1585, 0.25, 0.3907], ["S", "2e", 0.5499, 0.25, 0.3775]], "relaxed_in": "r²SCAN+rVV10", "starting_structure": "a calculated one from the Alexandria database"}, "ground_state": {"method": "r²SCAN+rVV10", "program": "dft", "energy_above_hull_meV_per_atom": 84, "magnetic_order": "none"}, "notes_on_the_results": {"notes": ["The numbers that follow are only as calculated, and are too unsure to count as results. The response to a field didn't converge with the k-points of our usual mesh, and no finer one was run.", "Electronic permittivity ε∞, with the ions held: 9.85 along b, and from 8.85 to 9.52 in the plane of a and c, with a mean of 9.41. Well below the gap and above the vibrations, the mean gives a refractive index of 3.067, and the birefringence is 0.164. Light that passes straight through the layers has indices of 2.981 and 3.138, which differ by 0.158.", "Born charges in e, as means over directions, with their range over an element's sites: Sn +3.10 to +4.37, Se −2.87, S −3.09 to −2.23.", "The crystal has no gap in r²SCAN+rVV10, and a separate run found one of 0.18 eV in HSE06. Band gap in HSE06, with spin–orbit coupling: 0.18 eV, against 0.18 eV without it.", "Where the gap without exact exchange is narrow or closed, as it is here, HSE06's electronic permittivity can be far off.", "The remaining notes are on the crystal's structure and ground state.", "The crystal's relaxation moved far from the starting structure.", "The ground state's bands, in r²SCAN+rVV10, touch or overlap only slightly, and that functional can close a real gap."]}, "run_times": {"this_property": ["HSE06 single point (14 atoms, 24 k-points): 15 s on 16 vCPUs (AMD EPYC).", "HSE06 DFPT permittivity and Born charges with their ground state (14 atoms, 24 k-points): 10 min on 32 vCPUs (AMD EPYC).", "Together these used 5.6 vCPU-hours."]}}